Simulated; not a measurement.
{"formula": "CaYON", "space_group": "P4/mmm", "property": "effective masses", "method": {"name": "r²SCAN without spin–orbit coupling or phonons, as the bare bands' conductivity masses, averaged over each edge's carriers at 300 K", "program": "The DFT code and BoltzTraP2 26.3.1", "known_error": "In our tests against HSE06 with spin–orbit coupling, r²SCAN's mean masses were 8% off for the electrons of 12 semiconductors and 13% off for the holes of nine, which were mostly too light."}, "notes": ["A carrier's mass is the harmonic mean over directions.", "The distance to the next band is the least at one k-point, among the states within 0.1 eV of the edge.", "The remaining notes are on the crystal's structure and ground state.", "The gap in r²SCAN is typically 20 to 30% too narrow, by our tests."], "structure": {"cell": {"a": 3.424, "c": 4.867}, "sites": [["Ca", "1a", 0, 0, 0], ["Y", "1d", 0.5, 0.5, 0.5], ["O", "1c", 0.5, 0.5, 0], ["N", "1b", 0, 0, 0.5]], "relaxed_in": "r²SCAN", "starting_structure": "a calculated one from the Open Quantum Materials Database"}, "values": {"electron_mass_mₑ": 0.29, "electron_masses_by_direction_mₑ": {"in the ab plane": 0.21, "along c": 1.7}, "electron_density_of_states_mass_mₑ": 0.41, "effective_density_of_conduction_states_at_300_K_per_cm3": 6.6e+18, "conduction_bottom_at": "Γ", "distance_to_the_next_conduction_band_eV": 2.64, "hole_mass_mₑ": 0.42, "hole_masses_by_direction_mₑ": {"in the ab plane": 0.3, "along c": 3.4}, "hole_density_of_states_mass_mₑ": 1.0, "effective_density_of_valence_states_at_300_K_per_cm3": 2.5e+19, "valence_top_at": "Γ", "distance_to_the_next_valence_band_eV": 0.0}, "ground_state": {"method": "r²SCAN", "program": "dft", "energy_above_hull_meV_per_atom": 51, "magnetic_order": "none"}, "notes_on_the_results": {"notes": ["Two bands meet at the valence top."]}, "run_times": {"this_property": ["r²SCAN single point with band energies, 6 runs (4 atoms, 150 k-points): from 5 s (bands at 320 k-points) to 8 s (bands at 118 k-points) on 4 vCPUs (AMD EPYC), summing to 38 s.", "BoltzTraP2, band interpolation and Boltzmann transport (4 atoms, 4 bands, 556 irreducible k-points): 47 s on 4 vCPUs (AMD EPYC).", "Together these used 5.7 vCPU-minutes."]}}